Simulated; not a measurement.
{"film": "amorphous In–Ga oxide (In:Ga = 2:1)", "defect": "one or two trapped holes", "series": "Trapped holes in amorphous In–Ga oxide (In:Ga = 2:1), from site to site", "method": "Plane-wave PAW DFT in our DFT code, at the one k-point (¼, ¼, ¼) and at the film's own fixed lattice. r²SCAN found the structures, with the middle of a smooth cutoff at 330 eV in the searches and then at 540 eV. HSE06, DD-PBE0 and HISS are single points at those structures, at 510 eV. DD-PBE0 has 1/ε∞ = 0.259 of exact exchange, by the film's calculated ε∞, and HISS is a double range-separated hybrid. An even number of electrons was relaxed without spin, and then tested for a lower magnetic state in r²SCAN, but not in the hybrids. \"HSE06, relaxed\" is no single point, but has each structure converged again in HSE06. At each charge DFT relaxed starting structures about the site. Where a first round of those gave a form of the wanted sort, with an even number of electrons, a learned potential proposed more. The lowest form of that sort was taken, which needn't be the lowest in the cell. Where hops were searched, it then settled, step by step, into any lower minimum that it reaches with its charge kept, either over less than 0.2 eV or, if that minimum is no hop away, by a way no higher than its lowest hop. The film wasn't annealed about it. No atom comes or goes, and charge 0 is the perfect film. At +2 two O are bonded, as a peroxide. The first starts lay within about 3.5 Å of the chosen O, and were followed wherever they relaxed to. At +1 one hole is trapped, within 4.2 Å of the chosen O, and may lie on other atoms. A single hole counts as trapped if two atoms have at least 0.45 of its spin in r²SCAN, by Hirshfeld's moments. r²SCAN tends to spread a hole, and to distort the film too little about it. It may find none where a hybrid would, and the hybrids' single points may bind one too weakly. That, or a missed form, would make the correlation energy U too low. So a hole was also relaxed in HSE06 directly, with the metals pushed back from one O near the defect, and the spin set there. It began from r²SCAN's lowest minimum, or from the form with no hole, and r²SCAN's starts may include its result. In \"HSE06, relaxed\", levels and comparisons between sites take the lower of the two forms, unless that hole went over 4.2 Å away. Where it's over 0.1 eV the lower, those comparisons leave out the other methods' values that involve this charge, as a film's means always do. They leave out those values in every method where HSE06's hole didn't stay at the defect, and r²SCAN's lies over 0.2 eV above one that spread or went elsewhere. A formation energy has the Fermi level at the same method's conduction edge and has Kumagai and Oba's correction for a charge's images. A level (q/q′) is the Fermi level at which those charges' lowest forms tie. Unless they say otherwise, levels are counted from the same method's conduction edge in the perfect cell, with its atoms at rest, so a positive one is in the band. The valence edge is that cell's highest filled level, and a level under it means that the holes would rather be in the band. Two charges' forms may lie at different places, and what is calculated from both then includes the energy of that move. The edges are from a 2×2×2 mesh through Γ. Electrons that spread over more than a quarter of the atoms are the band's, and give no value. Atoms' charges and spins, lengths and harmonic wavenumbers are r²SCAN's, the last with all but the defect's own atoms held. A free energy adds the ideal gases, those atoms' modes and an O₂'s spin states, less the chosen O's three modes for each O of the film that those atoms include or replace, and no other change in the film's vibrations or edges. To see whether the glass itself had relaxed, each of r²SCAN's forms was undone and relaxed, which can miss a gain. A form one hop away wasn't, and may include one. It's the end of a hop that was recorded, and others may end lower. In, Ga and Zn count as bonded to O, F or N within 2.65, 2.35 and 2.5 Å, and to Cl within 0.35 more. Two anions are bonded within 2.1 Å, or 2.3 with Cl. A metal's count of O leaves out an added O₂. Its bond to O is broken or made if it passes that length by 0.15 Å on both sides. Coordinates are in Å from the middle of the defect's anions, or from the O that has most of a lone hole, as are a form's distances to the chosen site and to other forms. The film's change leaves out any atom that is added or taken out, with its bonds.", "film's_making": "The film is modelled by 8 cubic, periodic and stoichiometric cells of 180 atoms, with no surface and no hydrogen of their own. A learned potential cooled each from a melt, at 10 K/ps from 1,900 to 700 K, at no pressure. r²SCAN relaxed the cells to zero pressure, though a cube keeps a shear stress of about 1 GPa, and aged them: it put a vacancy (neutral, and +2) or a proton at each O, or a hydride beside each metal atom, relaxed, undid that and relaxed again, and kept any form that was over 0.04 eV lower with no O–O or metal–metal bond. A wider search can still find lower ones. A sputtered or ALD film isn't made so, and its structure may differ.", "known_errors": "At 30 sites of ten such defects in three compositions, r²SCAN's search was repeated with up to twice the starts and other random shakes. Of their 55 forms, 51 kept their energy within 0.05 eV. The other four differed by 0.3 to 0.5 eV (20 to 35% of r²SCAN's mean gap), two each way, so a search can miss a lower form. In cells four times as large, relaxed again in r²SCAN at the lower cutoff and with no new search, 55 formation energies moved by 0.13 eV, and 39 levels by 0.12 (root mean squares; both about 9% of that gap). Those of charged added O, of two holes and of two trapped electrons moved by up to 0.5. One lone hole spread further there. At the same structures, 16 r²SCAN levels differed in VASP by 0.04 eV, and 47 formation energies by 0.08 (root mean squares; 3 and 6% of that gap). From each method's conduction edge, 27 two-electron levels of added O, and of N, F or Cl in an O's place, lay on average 0.60 eV higher in r²SCAN than in the RPA with G₀W₀'s edge, and 0.42 higher in HSE06 (20 and 14% of G₀W₀'s gap). DD-PBE0's and HISS's differed from the RPA's by 2 and 4% of it (root mean squares).", "lab_check": "No energy or level of this defect in an amorphous film was compared with a measurement, so those and their trends with composition are unchecked. We found no sound measured energy of a peroxide of In, Ga or Zn. In crystals, the enthalpies of making Li₂O₂, SrO₂ and BaO₂ from their metals' oxides and O₂ were compared with measured ones, at 298 K and with r²SCAN's harmonic modes. HSE06's were too high by 0.29 eV for each added O (a root mean square; 49% of their size), which misses our bar of 0.2 eV, DD-PBE0's by 49%, HISS's by 41% and r²SCAN's by 27%. HSE06's changes between metals were off by 17% of the measured changes, within our bar of 50%. In crystalline β-Ga₂O₃ a spin resonance is put down to a hole that traps itself on one O, though that is disputed. r²SCAN's search found none there, which is a miss. HSE06's direct relaxation was added after that, and so doesn't count, but traps one, with its level 0.14 eV (3% of the gap) over the valence edge. HSE06's gap of amorphous InGaZnO₄ is 21% under measured ones, and DD-PBE0's and HISS's are 8 to 9% over.", "cell": {"atoms": "In48 Ga24 O108", "side_Å": 13.25, "film's_density_g/cm³": 6.44}, "site": "cell 1, site 169, an O that was chosen for having the largest share of its cell's highest filled level in r²SCAN", "that_O_in_the_perfect_film": {"its_metals_(and_how_many_O_each_has)": "Ga at 1.94 Å (5 O), In at 2.14 Å (6 O), In at 2.14 Å (6 O)", "Bader_charge_e": -1.3, "electron's_potential_energy_over_the_mean_at_O_eV": 0.86, "atoms_within_3.5_Å_of_it_xyz": "O 0.00 0.00 0.00; Ga 0.37 1.83 0.53; In 1.78 -1.13 0.32; In -1.39 0.37 -1.59; O 2.11 1.53 -0.32; O -0.96 1.69 1.91; O -0.94 2.46 -0.77; Ga -2.01 0.14 1.95; O 1.56 -0.54 2.35; O 0.29 0.20 -2.97; O -2.97 0.53 0.41; O 0.85 -2.92 -0.51; O -1.88 -1.69 -1.89; O -1.31 -1.44 2.54; O 2.71 -1.11 -1.64; In 2.21 0.89 -2.40"}, "cell's_gap_eV": {"r²SCAN": 1.44, "HSE06": 2.44, "DD-PBE0": 3.22, "HISS": 3.4, "HSE06, relaxed": 2.55}, "calculated_static_permittivity_in_the_correction": 14.8, "charges": [{"charge": "+2", "starting_structures": "50, of which 2 shared their charge with a band, or had no bond to hold it", "it_is": "a peroxide ion", "bonds": ["O–O at 1.490 Å"], "its_anions": [{"atom": "O", "its_metals_(and_how_many_O_each_has)": "Ga at 1.90 Å (4 O), Ga at 1.99 Å (4 O)", "Bader_charge_e": -0.76}, {"atom": "O", "its_metals_(and_how_many_O_each_has)": "In at 2.26 Å (6 O), In at 2.34 Å (7 O)", "Bader_charge_e": -0.68}], "from_the_chosen_site_Å": 0.67, "film's_change": {"furthest_move": "O by 1.45 Å", "move_over_0.5_Å": "2 O", "bonds_broken": "2 In–O and 1 Ga–O", "bonds_made": "1 In–O"}, "atoms_within_3.5_Å_xyz": "O -0.11 0.44 0.59; O 0.11 -0.44 -0.59; Ga 0.67 1.99 -0.20; Ga -1.87 -0.23 1.22; In 2.10 -1.46 -0.26; In -1.30 0.27 -2.32; O 1.85 -0.97 1.77; O -0.79 2.26 -1.34; O -2.77 0.31 -0.29; O 2.25 1.40 -0.96; O -1.21 -1.69 2.04; Ga 0.37 -1.05 2.86; O -2.20 1.23 2.28; O 1.06 -3.13 -1.14", "its_own_atoms'_wavenumbers_cm⁻¹": [858, 574, 428, 342, 246, 231], "formation_energy_eV": {"r²SCAN": 2.17, "HSE06": 2.47, "DD-PBE0": 3.15, "HISS": 3.37, "HSE06, relaxed": 2.55}, "of_which_the_images'_correction_in_r²SCAN_eV": 0.4}, {"charge": "+1", "starting_structures": "11", "atoms_with_at_least_0.1_of_the_hole's_spin": [{"atom": "O", "its_metals_(and_how_many_O_each_has)": "Ga at 2.03 Å (5 O), In at 2.25 Å (7 O), In at 2.27 Å (6 O)", "Bader_charge_e": -0.95, "spin": 0.59}, {"atom": "O", "its_metals_(and_how_many_O_each_has)": "Ga at 1.88 Å (4 O), Ga at 1.89 Å (5 O), In at 2.42 Å (6 O)", "Bader_charge_e": -1.14, "spin": 0.32, "from_the_first_Å": 2.41}], "from_the_chosen_site_Å": 0.06, "film's_change": {"furthest_move": "O by 0.37 Å"}, "atoms_within_3.5_Å_xyz": "O 0.00 0.00 0.00; Ga 0.45 1.91 0.50; In -1.46 0.44 -1.65; In 1.88 -1.21 0.41; O -0.81 1.38 1.81; O 2.13 1.54 -0.30; O -0.93 2.46 -0.72; O 0.31 0.15 -2.86; Ga -2.11 0.03 2.00; O 1.56 -0.58 2.39; O 0.85 -2.91 -0.43; O -3.00 0.50 0.45; O -1.89 -1.66 -1.80; O -1.35 -1.51 2.61; O 2.71 -1.12 -1.56; In 2.25 0.87 -2.39", "formation_energy_eV": {"r²SCAN": 1.3, "HSE06": 1.65, "DD-PBE0": 1.99, "HISS": 2.15, "HSE06, relaxed": 1.7}, "of_which_the_images'_correction_in_r²SCAN_eV": 0.1, "the_hole_as_it_relaxed_in_HSE06_directly,_with_that_method's_lengths_and_spins": {"atoms_with_at_least_0.1_of_the_hole's_spin": [{"atom": "O", "its_metals_(and_how_many_O_each_has)": "Ga at 2.13 Å (5 O), In at 2.28 Å (6 O), In at 2.31 Å (6 O)", "spin": 0.81}, {"atom": "O", "its_metals_(and_how_many_O_each_has)": "Ga at 1.86 Å (5 O), Ga at 1.86 Å (4 O), In at 2.32 Å (6 O)", "spin": 0.11, "from_the_first_Å": 2.58}], "from_the_chosen_site_Å": 0.17, "from_the_other_charges'_forms_Å": {"+2": 0.8}, "film's_change": {"furthest_move": "O by 0.30 Å"}, "formation_energy_eV": {"HSE06, relaxed": 1.7}}}], "between_the_charges'_forms_in_r²SCAN_Å": {"+2 and +1": 0.7}, "levels_from_the_conduction_edge_eV": {"(+2/0)": {"r²SCAN": -1.08, "HSE06": -1.23, "DD-PBE0": -1.57, "HISS": -1.69, "HSE06, relaxed": -1.28}, "(+2/+1)": {"r²SCAN": -0.87, "HSE06": -0.82, "DD-PBE0": -1.15, "HISS": -1.22, "HSE06, relaxed": -0.85}, "(+1/0)": {"r²SCAN": -1.3, "HSE06": -1.65, "DD-PBE0": -1.99, "HISS": -2.15, "HSE06, relaxed": -1.7}}, "those_levels_over_the_valence_edge_eV": {"(+2/0)": {"r²SCAN": 0.36, "HSE06": 1.21, "DD-PBE0": 1.64, "HISS": 1.71, "HSE06, relaxed": 1.27}, "(+2/+1)": {"r²SCAN": 0.57, "HSE06": 1.62, "DD-PBE0": 2.06, "HISS": 2.18, "HSE06, relaxed": 1.7}, "(+1/0)": {"r²SCAN": 0.15, "HSE06": 0.79, "DD-PBE0": 1.22, "HISS": 1.24, "HSE06, relaxed": 0.85}}, "correlation_energy_U,_the_second_electron's_level_less_the_first's_eV": {"r²SCAN": -0.42, "HSE06": -0.83, "DD-PBE0": -0.84, "HISS": -0.94, "HSE06, relaxed": -0.85}, "note_on_the_runs": "A run of rough relaxations has up to four, with the time of all and the steps of the longest.", "run_times": ["rough r²SCAN relaxations of a search, in our DFT code, 26 runs (180 atoms): 96 to 1,370 s each on 4 vCPUs (AMD EPYC, Intel Xeon).", "relaxations with a learned potential, and not DFT (180 atoms): 8 s on one shared H100.", "r²SCAN relaxation and single point, in our DFT code, 2 runs (180 atoms): 299 to 429 s each on 8 vCPUs (AMD EPYC, Intel Xeon).", "single points in HSE06, DD-PBE0, HISS, with the search for lower states, in our DFT code, 2 runs (180 atoms): 56 to 145 s each on one H100.", "HSE06 relaxation and single point, in our DFT code, 3 runs (180 atoms): 24 to 85 s each on one H100.", "r²SCAN force constants by finite differences, in our DFT code, 2 runs (180 atoms): 527 to 590 s each on 8 vCPUs (AMD EPYC, Intel Xeon).", "r²SCAN relaxation and single point, in our DFT code (180 atoms): 16 s on one H200.", "rough r²SCAN relaxations of a search, in our DFT code (180 atoms): 18 s on one H200.", "single points in HSE06, DD-PBE0, HISS, with the search for lower states, in our DFT code (180 atoms): 48 s on one H200.", "HSE06 relaxation and single point, in our DFT code (180 atoms): 24 s on one H200.", "single points in r²SCAN, HSE06, DD-PBE0, HISS, with the search for lower states, in our DFT code (180 atoms): 141 s on one H200.", "single points in HSE06, with the search for lower states, in our DFT code (180 atoms): 38 s on one H200."]}